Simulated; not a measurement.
{"formula": "Na2TlLaF8", "space_group": "Pmmm", "property": "effective masses", "method": {"name": "r²SCAN without spin–orbit coupling or phonons, as the bare bands' conductivity masses, averaged over each edge's carriers at 300 K", "program": "The DFT code and BoltzTraP2 26.3.1", "known_error": "We have no test on bands as narrow as its holes', whose masses depend strongly on the functional, and whose real carriers often hop as small polarons, while in our tests the electrons' masses of 12 semiconductors were 8% off HSE06's."}, "notes": ["A carrier's mass is the harmonic mean over directions.", "The distance to the next band is the least at one k-point, among the states within 0.1 eV of the edge.", "Coordinates of k are in the reciprocal axes of the conventional cell.", "The remaining notes are on the crystal's structure and ground state.", "The gap of a halide in r²SCAN is typically 25 to 35% too narrow, by our tests."], "values": {"electron_mass_mₑ": 1.0, "electron_masses_by_direction_mₑ": {"along a": 0.77, "along b": 1.1, "along c": 1.5}, "electron_density_of_states_mass_mₑ": 1.0, "effective_density_of_conduction_states_at_300_K_per_cm3": 2.6e+19, "conduction_bottom_at": "Γ", "distance_to_the_next_conduction_band_eV": 3.46, "hole_mass_mₑ": 3.9, "hole_masses_by_direction_mₑ": {"along b": 1.7, "along a": 8.2, "along c": 15}, "hole_density_of_states_mass_mₑ": 12, "effective_density_of_valence_states_at_300_K_per_cm3": 9.9e+20, "valence_top_at": "zone-boundary point k = (0.5, 0, 0.5)", "distance_to_the_next_valence_band_eV": 0.0}, "structure": {"cell": {"a": 3.9, "b": 5.514, "c": 7.784}, "sites": [["Na", "2q", 0, 0, 0.2343], ["Tl", "1f", 0.5, 0.5, 0], ["La", "1h", 0.5, 0.5, 0.5], ["F", "2m", 0, 0.2705, 0], ["F", "2n", 0, 0.2498, 0.5], ["F", "4v", 0.5, 0.2617, 0.2366]], "relaxed_in": "r²SCAN", "starting_structure": "a calculated one from the Alexandria database"}, "ground_state": {"method": "r²SCAN", "program": "dft", "energy_above_hull_meV_per_atom": 27, "magnetic_order": "none"}, "run_times": {"this_property": ["r²SCAN single point with band energies, 2 runs (12 atoms, 48 k-points): 9 s (bands at 1 k-point) and 11 s (bands at 69 k-points) on 4 vCPUs (Intel Xeon).", "r²SCAN single point with band energies, 4 runs (12 atoms, 48 k-points): from 6 s (bands at 254 k-points) to 14 s (bands at 320 k-points) on 16 vCPUs (Intel Xeon), summing to 43 s.", "BoltzTraP2, band interpolation and Boltzmann transport (12 atoms, 7 bands, 567 irreducible k-points): 7 s on 4 vCPUs (AMD EPYC).", "Together these used 13 vCPU-minutes."]}}